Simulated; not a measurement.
{"formula": "Sr2SmCu2GaO7", "space_group": "Ima2", "property": "band gap", "method": {"name": "HSE06, without phonons or spin–orbit coupling", "program": "our DFT code", "known_error": "In our tests on nine magnetic oxides of copper, HSE06's gap was always wider than the measured one, by 1.4 eV on average."}, "notes": ["Real 4f levels can lie within the gap, and absorb light below it.", "Excitations within a partly filled d shell can absorb light far below this gap.", "Coordinates of k are in the reciprocal axes of the conventional cell.", "The remaining notes are on the crystal's structure and ground state.", "Sm is calculated as trivalent, with its 4f electrons held in the core, so their moment and levels are left out. Its PAW file is pslibrary's, regenerated with an added f projector that was set by agreement with VASP.", "Sm's empty 4f level may really lie below the conduction band, and narrow the gap.", "r²SCAN can choose the wrong magnetic order, or give one to a crystal that really has none."], "values": {"band_gap_eV": 2.73, "gap_type": "indirect", "valence_top_at": "zone-boundary point k = (0.5, 0.5, 0)", "conduction_bottom_at": "zone-boundary point k = (0, 0.5, 0.5)", "least_direct_gap_eV": 3.35, "least_direct_gap_at": "zone-boundary point k = (0, 0.5, 0.5)", "sizes_of_the_largest_moments_within_atomic_spheres_μB": {"Cu": 0.68}}, "structure": {"cell": {"a": 22.964, "b": 5.505, "c": 5.402}, "sites": [["Sr", "8c", 0.1517, 0.0165, 0], ["Sm", "4a", 0, 0, 0.003], ["Cu", "8c", 0.0737, 0.5009, 0.0033], ["Ga", "4b", 0.25, 0.5702, 0.9622], ["O", "4b", 0.25, 0.6208, 0.6146], ["O", "8c", 0.0644, 0.248, 0.2516], ["O", "8c", 0.0668, 0.7508, 0.7543], ["O", "8c", 0.1767, 0.0442, 0.5261]], "relaxed_in": "r²SCAN", "starting_structure": "a calculated one from the Materials Project"}, "ground_state": {"method": "r²SCAN", "program": "our DFT code", "energy_above_hull_meV_per_atom": 0, "band_gap_eV": 0.45, "magnetic_order_without_4f_moments": "antiferromagnetic"}, "run_times": {"this_property": ["Our DFT code, HSE06 single point with band energies (26 atoms, 25 k-points, bands at 5 k-points, spin-polarised): 30 min on 16 vCPUs (AMD EPYC)."]}}